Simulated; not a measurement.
{"formula": "RbEu(SO4)2", "space_group": "C2/c", "property": "lattice thermal conductivity", "of": {"temperature_K": 300}, "method": {"name": "the phonons' Boltzmann equation with three-phonon, four-phonon and isotope scattering but none by spins, and wave-like tunnelling between branches, on forces from r²SCAN", "program": "The DFT code, phono3py 4.13 and FourPhonon 1.3, with our own scripts for the force constants", "known_error": "In our test of r²SCAN near 300 K on 44 crystals that are bonded in three dimensions, it lay typically 13% above single crystals' measured values and 50% above polycrystals', and one in ten was off by a factor of 2. None of those was a metal or a magnet, or held hydrogen."}, "notes": ["The crystal is taken as perfectly ordered, and any mixing of its elements on one kind of site, as in a solid solution, would usually lower the conductivity, and greatly if their masses differ widely.", "The conductivity is a mean over directions, for the perfect lattice as it is at 0 K, whether or not that survives to this temperature.", "The force constants were fitted to the forces in 70 randomly displaced supercells, with Born charges found by perturbation theory with PBEsol+U, on the crystal as relaxed in that, with a U of 8.8 eV on Eu.", "The forces are those of the ferromagnetic state that was calculated, at 0 K. Heat that the spins carry is left out, and so is their scattering of phonons. That scattering would lower the lattice's part, above all where the spins are disordered. In our test at 300 K, MnF₂, MnO and MnTe, and NiO and Fe₂O₃ with a U, came out at 0.7 to 1.4 times their measured conductivities, but Cr₂O₃ at 3.4 times.", "The strongest bonds set the cubic forces' share, which says little of a loosely held atom.", "The carriers' medians are weighted by the heat that each mode carries, and that of the free path needn't be the product of the other two. These medians follow whichever modes still carry the heat, so more scattering can raise them.", "The carriers' speed along a direction is only its part that way, and the figures that name no direction are of the mean.", "Branches are counted from the lowest at each wavevector.", "The phonons' mesh has 270 wavevectors, and a listed mode's share of the heat is that of all its equivalent wavevectors together. The modes nearest Γ also stand for the longer waves that the mesh misses, so their shares, and those of the lowest frequencies, depend on the mesh.", "Tunnelling between branches is in the conductivity, and is left out of the shares of the heat and of the medians.", "The heat capacity and the diffusivity too are the vibrations' alone.", "Wavevectors q are in the reciprocal axes of the conventional cell.", "The remaining notes are on the crystal's structure and ground state.", "r²SCAN puts Eu's filled 4f levels too high, which narrows the gap of a compound of divalent Eu or closes it, and its volume can be 5% too small. It also binds trivalent Eu too weakly, by about 0.6 eV for each Eu atom beyond its usual error, in our test against measurement.", "Beside the open 4f shell of trivalent Ce, Eu or Yb, the gap in r²SCAN usually opens at the 4f levels, and was 4 to 8 times too narrow in our tests on five oxides.", "r²SCAN can choose the wrong magnetic order, or give one to a crystal that really has none."], "caution": "The crystal's structure or ground state is in some doubt; see the notes after the results.", "values": {"conductivity_W_per_m_K": 1.2, "conductivity_by_axis_W_per_m_K": {"a": 0.62, "b": 1.5, "c": 1.4}, "principal_conductivities_W_per_m_K": [0.57, 1.4, 1.5], "isotopically_pure_conductivity_W_per_m_K": 1.2, "conductivity_in_100_nm_grains_W_per_m_K": 1.0, "conductivity_by_axis_within_one_100_nm_grain_W_per_m_K": {"a": 0.53, "b": 1.4, "c": 1.2}, "frequency_below_which_heat_is_carried_in_100_nm_grains_cm-1": {"50%": 44, "90%": 170}, "percent_of_heat_by_the_lowest_three_branches_in_100_nm_grains": 66, "lattice_thermal_diffusivity_mm2_per_s": 0.6, "isochoric_heat_capacity_MJ_per_m3_K": 1.97, "heat_carriers": {"median_free_path_nm": 11, "median_speed_km_per_s": 1.9, "median_lifetime_ps": 5.7, "percent_of_heat_capacity_that_carries_half_the_heat": 1.2}, "heat_carriers_along_the_best_direction": {"median_speed_km_per_s": 1.5, "median_lifetime_ps": 5.0, "percent_of_heat_capacity_that_carries_half_the_heat": 0.88}, "heat_carriers_along_the_worst_direction": {"median_speed_km_per_s": 1.2, "median_lifetime_ps": 7.4, "percent_of_heat_capacity_that_carries_half_the_heat": 0.35}, "frequency_below_which_heat_is_carried_cm-1": {"50%": 42, "90%": 154}, "percent_of_heat_by_frequency_cm-1": {"0 to 25": 13, "25 to 50": 52, "50 to 75": 17, "75 to 100": 4, "100 to 125": 2, "125 to 150": 2, "150 to 175": 2, "175 to 200": 2, "200 to 225": 1, "225 to 250": 1, "over 250": 4}, "percent_of_heat_by_branch": {"1": 23, "2": 24, "3": 23, "4": 4, "5": 4, "6": 2, "7 to 72": 20}, "modes_that_carry_the_most_heat": [{"branch": 3, "at": "q = (1/3, 0, 0)", "equivalent_wavevectors": 2, "frequency_cm-1": 27, "speed_km_per_s": 3.0, "lifetime_ps": 17, "percent_of_heat": 3.0}, {"branch": 3, "at": "q = (0, 1/9, 1/5)", "equivalent_wavevectors": 4, "frequency_cm-1": 42, "speed_km_per_s": 3.8, "lifetime_ps": 7.0, "percent_of_heat": 2.8}, {"branch": 3, "at": "q = (0, 1/9, 0)", "equivalent_wavevectors": 2, "frequency_cm-1": 30, "speed_km_per_s": 4.1, "lifetime_ps": 11, "percent_of_heat": 2.8}, {"branch": 3, "at": "q = (0, 0, 1/5)", "equivalent_wavevectors": 2, "frequency_cm-1": 30, "speed_km_per_s": 4.0, "lifetime_ps": 9.9, "percent_of_heat": 2.5}, {"branch": 2, "at": "q = (0, 0, 1/5)", "equivalent_wavevectors": 2, "frequency_cm-1": 21, "speed_km_per_s": 3.0, "lifetime_ps": 16, "percent_of_heat": 2.3}, {"branch": 2, "at": "q = (0, 1/9, 1/5)", "equivalent_wavevectors": 4, "frequency_cm-1": 28, "speed_km_per_s": 2.5, "lifetime_ps": 12, "percent_of_heat": 2.1}, {"branch": 2, "at": "q = (1/3, 1/9, 0)", "equivalent_wavevectors": 4, "frequency_cm-1": 25, "speed_km_per_s": 2.1, "lifetime_ps": 14, "percent_of_heat": 1.9}, {"branch": 2, "at": "q = (1/3, 1/9, −1/5)", "equivalent_wavevectors": 4, "frequency_cm-1": 28, "speed_km_per_s": 2.2, "lifetime_ps": 12, "percent_of_heat": 1.7}], "heat_capacity_weighted_anharmonic_linewidth_percent_of_frequency": 2.8, "cubic_forces_at_classical_thermal_displacements_percent_of_harmonic": 13, "four_phonon_percent_of_heat_carrying_phonons_scattering": 13, "tunnelling_percent_of_conductivity": 18}, "structure": {"cell": {"a": 13.48, "b": 5.395, "c": 9.569, "beta": 102.47}, "sites": [["Rb", "4c", 0.25, 0.25, 0], ["Eu", "4e", 0, 0.1733, 0.25], ["S", "8f", 0.0867, 0.2655, 0.612], ["O", "8f", 0.0221, 0.1959, 0.9092], ["O", "8f", 0.1061, 0.4928, 0.1848], ["O", "8f", 0.1169, 0.2792, 0.4724], ["O", "8f", 0.1443, 0.0654, 0.7017]], "relaxed_in": "r²SCAN", "starting_structure": "a calculated one from the Materials Project"}, "ground_state": {"method": "r²SCAN", "program": "dft", "energy_above_hull_meV_per_atom": 0, "magnetic_order": "ferromagnetic", "kind_of_order_is_decided_in_this_method": false}, "notes_on_the_results": {"notes": ["The direction of the lowest principal value lies 1° from the normal to b and c.", "The conductivity would be 16% higher without four-phonon scattering, and unchanged in the relaxation-time approximation.", "Our own correction for the longest sound waves, which phono3py's mesh samples poorly, gives 11% of the conductivity.", "The grains' walls are taken to scatter every phonon. The conductivity in grains includes 0.21 W/(m K) of tunnelling, which was calculated again with the walls' scattering added to the modes' widths. The values by axis within one grain include tunnelling.", "Tunnelling isn't calculated again for the mean values without four-phonon scattering and with one isotope of each element, but is held at 0.21 W/(m K).", "By the fitted force constants, the lowest optical mode at Γ is 58 cm⁻¹, with 93% of its kinetic energy on Rb; and the lowest mode of the waves that double the cell, at the zone-boundary point q = (1, 0, 0), is 26 cm⁻¹, moving the atoms mostly along c, with 49% of its kinetic energy on Eu, 34% on O and 17% on S. Under 40 cm⁻¹ the fit can be off by tens of cm⁻¹, and can hide a weak instability. A mode can be low because its atoms are heavy, so these shares needn't show which atom is held most loosely.", "A separate calculation of its harmonic spectrum, by frozen waves, found no imaginary mode at its own wavevectors.", "The remaining notes are on the crystal's structure and ground state.", "Learned potentials relaxed some other structures of this formula and put them higher, and DFT didn't calculate them, so one may still be lower.", "Its Eu has a moment of about 6 μB, which marks it as trivalent, or nearly so. The real trivalent ion has no moment in its ground state, since its orbital moment, which is left out here, cancels its spin. r²SCAN also puts its one empty majority-spin 4f level at or just above the Fermi level, which closes any real gap or makes it far too narrow.", "The magnetic order is undecided, since the lowest states are too close to rank with confidence."]}, "run_times": {"this_property": ["Drawing of randomly displaced supercells: 4 s on 4 vCPUs (Intel Xeon).", "r²SCAN single point, 74 runs (spin-polarised): from 29 s (72 atoms, 6 k-points) to 3.5 min (120 atoms, 12 k-points) on 16 vCPUs, summing to 1.7 h.", "PBEsol+U single point, 4 runs (24 atoms, spin-polarised): from 12 s (16 k-points, light settings) to 26 s (30 k-points) on 4 vCPUs (AMD EPYC), summing to 76 s.", "PBEsol+U single point (24 atoms, 120 k-points, spin-polarised): 29 s on 16 vCPUs (AMD EPYC).", "PBEsol+U search for the lowest filling of the orbitals, 2 runs (24 atoms, 9 k-points, spin-polarised, light settings): 18 to 68 s each on 4 vCPUs (AMD EPYC).", "PBEsol+U relaxation (24 atoms, 30 k-points, spin-polarised, 6 steps): 18 s on 16 vCPUs (AMD EPYC).", "PBEsol+U single point with band energies, 2 runs (24 atoms, 120 k-points, spin-polarised): 28 s (bands at 78 k-points) and 33 s (bands at 27 k-points) on 16 vCPUs (AMD EPYC).", "PBEsol+U DFPT permittivity and Born charges with their ground state (24 atoms, 50 k-points, 72-point k-mesh for the field's response in a reduced basis, spin-polarised): 5.4 min on 16 vCPUs (AMD EPYC).", "phono3py and FourPhonon, phonon Boltzmann transport with three-phonon scattering and randomly sampled four-phonon processes, after a fit of force constants to given forces (24 atoms, 270 three-phonon q-points): 6.4 min on 16 vCPUs (Intel Xeon).", "Together these used 31 vCPU-hours."]}}